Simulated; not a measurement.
{"formula": "MgTiNiZn", "space_group": "F-43m", "property": "optical response and colour of a metal", "method": {"name": "r²SCAN", "program": "dft", "known_error": "In our tests on 21 metals, its reflectance near 633 nm missed the measured one by 4 percentage points in the median, but by 19 to 28 in copper, TiN and AuAl₂, and in an earlier test by 38 in VN."}, "notes": ["The spectrum is that of independent particles, without local fields or spin–orbit coupling. The free electrons' damping isn't calculated, but taken as 0.1 eV. The transitions between bands are smeared by 0.1 eV, and their lifetimes, which would smooth peaks and dips, are left out.", "A reflectance is a flat surface's at normal incidence, and the colour is that of its mirror reflection in daylight. They and ε are means over polarisations. The film is free-standing and has that mean ε, and the sunlight is AM1.5G. The sphere is far smaller than the wavelength, and a value for a range is a mean over photon energy. The dip is the lowest clear local minimum from 390 to 750 nm, and its place is only rough.", "The lowest plasmon is taken as the first energy at which ε₁ rises through zero with an ε₂ under 2, or under 5 if that zero is sharp. The strongest peak of energy loss can lie far higher. Over 8 eV ε₁ often grazes zero, so the plasmon can be many eV wide, and another zero could have counted. Its energy hasn't been tested against measurement."], "values": {"unscreened_plasma_energy_of_free_electrons_eV": 3.29, "lowest_plasmon_eV": 14.09, "interband_onset_eV": null, "reflectance_percent": {"450 nm": 50, "550 nm": 51, "633 nm": 50, "650 nm": 51}, "permittivity_at_633_nm": {"ε1": 2.2, "ε2": 18}, "dip_in_reflectance": {"wavelength_nm": 420, "reflectance_percent": 42}, "interband_ε2": {"0.5 eV": 37, "0.75 eV": 79, "1 eV": 49, "1.25 eV": 24, "1.5 eV": 19, "2 eV": 18, "3 eV": 14, "5 eV": 7.0}, "colour_CIELAB": {"L*": 77, "a*": -4, "b*": 1, "C*": 4}, "sunlight_absorbed_by_an_opaque_piece_percent": 43, "daylight_through_a_10_nm_film_percent": 23, "absorption_of_a_small_sphere_in_water_um2_per_um3": {"400 to 700 nm": 15, "700 to 1350 nm": 6.1}, "mean_interband_ε2_from_800_to_2500_nm": 45}, "structure": {"cell": {"a": 6.131}, "sites": [["Mg", "4a", 0, 0, 0], ["Ti", "4b", 0.5, 0.5, 0.5], ["Ni", "4c", 0.25, 0.25, 0.25], ["Zn", "4d", 0.75, 0.75, 0.75]], "relaxed_in": "r²SCAN", "starting_structure": "a calculated one from the Open Quantum Materials Database"}, "ground_state": {"method": "r²SCAN", "program": "dft", "energy_above_hull_meV_per_atom": 81, "magnetic_order": "none"}, "notes_on_the_results": {"notes": ["The mean ε₁ first rises through zero at 0.36 eV, but with an ε₂ of 30 that is too damped to count as a plasmon. The lowest zero that is sharp, or has little loss, is the plasmon at 14.09 eV.", "Up to 8 eV, the mean ε₂ of the transitions between bands has local peaks of 78 at 0.8 eV, 17 at 3.2 eV and 12 at 5.6 eV. It is already over 1 at 0.3 eV, the lowest energy that is looked at, so no onset is given. A clear window, in which it stays under 1 just above the plasmon, is looked for only where the plasmon lies under 5 eV.", "Between 0.5 and 5 eV, a small sphere of it in water absorbs with its most prominent peak at 4.40 eV, where its cross-section for each volume is 74 μm² per μm³ and ε is −1.4 + 5.5i. The sphere's plasmon needs ε₁ near −3.5 and a small ε₂."]}, "run_times": {"this_property": ["r²SCAN single point with independent-particle optics (4 atoms, 1,024 k-points, 56 bands, k·p interpolation between the k-points): 21 s on 4 vCPUs (AMD EPYC)."]}}